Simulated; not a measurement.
{"formula": "Y2AgAl8", "space_group": "P4/mmm", "property": "plasma frequency and Fermi velocity", "method": {"name": "r²SCAN", "program": "The DFT code and BoltzTraP2 26.3.1", "known_error": "In our tests on 28 metals, its plasma frequencies missed the measured ones by 13% in the median and were mostly too high, most of all in the magnets Fe and FeSn, at 1.7 and 2.6 times the measured."}, "notes": ["BoltzTraP2 interpolated the bands from 252 irreducible k-points. The sums over the Fermi surface are at 300 K, without spin–orbit coupling. The plasma frequency is Drude's, unscreened. All electrons are taken to have one mean free path λ, which isn't calculated. Correlations that make electrons heavier are left out."], "values": {"plasma_frequency_eV": 4.71, "rms_fermi_velocity_1e5_m_per_s": 7.15, "resistivity_times_mean_free_path_1e-16_ohm_m2": 17.2, "lowest_plasma_frequency_eV": 3.19, "highest_plasma_frequency_eV": 5.3, "resistivity_times_mean_free_path_along_best_axis_1e-16_ohm_m2": 14.2, "resistivity_times_mean_free_path_along_worst_axis_1e-16_ohm_m2": 30.1}, "structure": {"cell": {"a": 4.325, "c": 11.185}, "sites": [["Y", "2g", 0, 0, 0.3145], ["Ag", "1a", 0, 0, 0], ["Al", "2e", 0, 0.5, 0.5], ["Al", "2h", 0.5, 0.5, 0.3065], ["Al", "4i", 0, 0.5, 0.131]], "relaxed_in": "r²SCAN", "starting_structure": "a calculated one from the Alexandria database"}, "ground_state": {"method": "r²SCAN", "program": "dft", "energy_above_hull_meV_per_atom": 72, "magnetic_order": "none"}, "notes_on_the_results": {"notes": ["The plasma frequency is 5.30 eV in the ab plane and 3.19 along c, with a root mean square of 4.71. On their own k-mesh, these sums have 0.32 states per eV and atom at the Fermi level.", "The resistivity times λ is 14.2 × 10⁻¹⁶ Ω m² in the ab plane and 30.1 along c, with a harmonic mean of 17.2."]}, "run_times": {"this_property": ["r²SCAN single point with band energies (11 atoms, 256 k-points, bands at 50 k-points): 11 s on 4 vCPUs (AMD EPYC).", "r²SCAN single point with band energies, 4 runs (11 atoms, 256 k-points): from 6 s (bands at 105 k-points) to 9 s (bands at 320 k-points) on 16 vCPUs (AMD EPYC), summing to 31 s.", "BoltzTraP2, band interpolation and Boltzmann transport, 3 runs (11 atoms, 5 bands): from 6 s (50 irreducible k-points) to 6 s (252 irreducible k-points) on 4 vCPUs (AMD EPYC), summing to 18 s.", "Together these used 10 vCPU-minutes."]}}